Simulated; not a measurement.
{"formula": "Y2Be2GeO7", "space_group": "P-42_1m", "property": "surface energy and band edges", "of": {"face": "(1 1 0)", "terminations": ["Y2Be2O4, with 2 O at 1.29 Å beneath it as cut", "2 O, with BeO at 0.16 Å beneath it as cut"]}, "method": {"name": "r²SCAN on a slab", "program": "dft"}, "notes": ["The cut breaks 18.0 Y–O (2.25 to 2.58 Å) and 6.0 Be–O (1.56 to 1.69 Å) bonds per nm², for the two new faces together.", "The slab's two sides differ, so its energy and stress are their means, and any pair of numbers is in the order of the terminations.", "The slab is bare and stoichiometric. A learned potential (PET-OMat) chose its cut.", "The remaining notes are on the crystal's structure and ground state.", "The gap in r²SCAN is typically 20 to 30% too narrow, by our tests."], "caution": "Some of these results are doubtful; see the notes after them.", "values": {"mean_surface_energy_J_per_m2": null, "ionisation_energy_eV": null, "electron_affinity_eV": null}, "structure": {"cell": {"a": 7.393, "c": 4.785}, "sites": [["Y", "4e", 0.1585, 0.6585, 0.4949], ["Be", "4e", 0.3648, 0.8648, 0.0479], ["Ge", "2a", 0, 0, 0], ["O", "2c", 0, 0.5, 0.8138], ["O", "4e", 0.3577, 0.8577, 0.7182], ["O", "8f", 0.0814, 0.1711, 0.7842]], "relaxed_in": "r²SCAN", "starting_structure": "a measured one from the Crystallography Open Database", "slab": {"atoms": 72, "thickness_A": 15.7, "surface_cell": {"a": 4.78, "b": 10.46, "gamma": 90.0}}}, "ground_state": {"method": "r²SCAN", "program": "dft", "energy_above_hull_meV_per_atom": 0, "magnetic_order": "none"}, "notes_on_the_results": {"notes": ["As cut, the slab has an electric field inside, from a polar cut or from charge that passes between its sides, and it wasn't relaxed. Another termination of this face needn't have one. Such a field tilts a slab's levels, and makes its energy depend on its thickness. So its figures are unreliable, and none is given as a value."], "on_the_method": {"known_error": "None applies, since it gives no value."}}, "run_times": {"this_property": ["The learned potential PET-OMat, first guess at the structure, which DFT may not use (24 atoms): 7 s on 4 vCPUs (Intel Xeon).", "The learned potential PET-OMat, screening and relaxations of candidate slabs, 4 runs (at most 128 atoms): from 2.6 min (1 face) to 11 min (12 faces) on 16 vCPUs (AMD EPYC), summing to 22 min.", "r²SCAN relaxation in a fixed cell (48 atoms, 12 k-points, cell with vacuum, 5 steps): 62 s on 4 vCPUs (Intel Xeon 6975P-C).", "r²SCAN relaxation in a fixed cell (96 atoms, 6 k-points, cell with vacuum, 8 steps): 67 s on 16 vCPUs (AMD EPYC).", "r²SCAN single point, 4 runs: from 14 s (24 atoms, 60 k-points) to 88 s (96 atoms, 6 k-points, cell with vacuum) on 4 vCPUs, summing to 3.4 min.", "r²SCAN relaxation in a fixed cell, 8 runs (cell with vacuum): from 22 s (72 atoms, 6 k-points, 8 steps) to 2.2 min (144 atoms, 6 k-points, 7 steps) on 16 vCPUs, summing to 7.7 min.", "r²SCAN single point, 15 runs: from 11 s (72 atoms, 4 k-points, cell with vacuum) to 2.1 min (72 atoms, 72 k-points, cell with vacuum) on 16 vCPUs, summing to 11 min.", "r²SCAN single point, 3 runs: from 15 s (24 atoms, 50 k-points) to 27 s (48 atoms, 6 k-points, cell with vacuum) on 4 vCPUs (AMD EPYC), summing to 58 s.", "r²SCAN single point with band energies, 5 runs (cell with vacuum): from 50 s (72 atoms, 15 k-points, bands at 22 k-points) to 2.8 min (144 atoms, 6 k-points, bands at 14 k-points) on 16 vCPUs, summing to 8.8 min.", "r²SCAN single point with band energies, 2 runs (24 atoms, bands at 1 k-point): 10 s (36 k-points) and 10 s (45 k-points) on 4 vCPUs (AMD EPYC).", "HSE06 single point with band energies (24 atoms, 36 k-points, bands at 1 k-point): 20 s on 16 vCPUs (AMD EPYC).", "HSE06 single point, 5 runs (cell with vacuum): from 39 s (48 atoms, 6 k-points) to 82 s (72 atoms, 4 k-points) on 16 vCPUs, summing to 5.9 min.", "Together these used 15 vCPU-hours.", "These runs were for 6 cuts of its faces together."]}}